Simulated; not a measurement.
{"step": "CH3C(O)CHC(CH2)O* → CH3CCHC(CH2)O* + O*", "face": "Mo(321)", "about": "Part of a network of reactions for the thermal atomic layer deposition of Mo on itself. The slab was cut from the crystal at rev-vdW-DF2's lattice (a = 3.149 Å), and is 8.2 Å thick, with its lowest 45% of atoms held. It has narrow (110) terraces, between close-packed steps. In rev-vdW-DF2's tests of this slab with Cl, CO and an adatom, a finer k-mesh than the energies' moved an energy of adsorption by up to 0.02 eV (0.9%), a wider cell (where the site was the same) by 0.010 eV (0.5%), and more held layers by 0.007 eV (0.4%), where the percentages are of those energies' mean size.", "method": "Plane-wave PAW DFT in our DFT code. rev-vdW-DF2 made the structures and vibrations, from starts that learned potentials proposed, and r²SCAN+rVV10, optB88-vdW and RPBE are single points on those structures. optB88-vdW is close kin to rev-vdW-DF2, so their agreement shows little, and RPBE has no dispersion, so it binds large fragments too weakly. A star marks what is adsorbed. Each fragment is alone in its cell on a clean face, where a film that grows is crowded and rough. Energies are electronic, with no zero-point energy unless they say so. The slab is Mo66, with its lowest 30 atoms held, in a cell of 1.11 nm² by 25 Å, with a dipole correction. Its k-mesh is 2×2 shifted for structures and 3×3 for energies, which are extrapolated from a Gaussian smearing of 0.2 eV. Each energy had a search for lower electronic states. rev-vdW-DF2's also tested for a magnet, and the other methods have spin only where it found one. Wavenumbers are with the slab held still, so by the reduced mass the stretch of a bond to one of its atoms is too low, by up to about half where that atom is much the lighter. Reactants and products are each at their lowest found, and apart, from runs that aren't among those timed here. Atoms count as bonded within 1.22 times the sum of their covalent radii plus 0.1 Å, and hollows of different stacking aren't told apart.", "search": "The learned potential PET-MAD began 18 scans and 40 guesses with the bonds half made, and refined the lowest, which it also tried at 24 other places. Another learned potential climbed from 32 copies of the lowest tops. DFT tried 4 of the lowest paths, and a lower one may exist. Moves between sites and conformers are taken to be faster than the step. One calculator jumped between all these structures, which is the likely cause of any warning on its trajectory's energy.", "known_errors": ["Against 15 barriers of small molecules on Ru, Rh, Ir and NiAl, derived from measurements (three are those of functionals that match molecular beams, one of them RPBE), the mean absolute error was 0.41 eV (46% of the mean size) in rev-vdW-DF2, 0.50 (55%) in r²SCAN+rVV10, 0.35 (39%) in optB88-vdW and 0.16 (18%) in RPBE. On average rev-vdW-DF2 put the 7 from the gas 0.56 eV (77%) too low, the 5 splittings on the surface 0.29 eV (31%) too low and the 3 recombinations 0.28 eV (22%) too high. In rev-vdW-DF2, 29 differences between them of over 0.2 eV (0.87 on average) were 58% off, and 86% had the right sign. So rev-vdW-DF2 missed our pass mark (0.2 eV and 25%, with differences under 50% off and 85% right in sign). RPBE met it. Trends between faces are barely tested. No measured case had a halogen, a precursor or a large ligand, or was on Mo or a silicide.", "A random 162 steps were searched again on PET-MAD alone, about three times as hard and from another seed. In rev-vdW-DF2 its top was over 0.1 eV lower (about 14% of a typical barrier) in 24, and that much higher in 11. Only 10 of the lower ones were converged saddles that lead to the products, and those were at most 0.5 eV lower.", "As a test of the program alone, VASP made r²SCAN+rVV10 single points on the same structures for 1099 steps of smaller fragments without spin. Its barriers differed from our DFT code's by a mean 0.004 eV (0.6% of their mean size), and by at most 0.03."], "outcome": "The top is a saddle that was converged on DFT's forces, with a negative curvature along its mode. DFT relaxations from its two sides gave the structures before and after it. Those could stop at 0.05 eV/Å, so either may be a shelf and no true minimum.", "top_above_the_reactants_eV": {"rev-vdW-DF2": 0.65, "r²SCAN+rVV10": 0.68, "optB88-vdW": 0.68, "RPBE": 1.15, "range": "0.50 eV, 63% of their mean size (0.03 eV without RPBE)"}, "reaction_energy_eV": {"rev-vdW-DF2": -1.26, "r²SCAN+rVV10": -1.37, "optB88-vdW": -1.2, "RPBE": -1.2, "range": "0.17 eV, 14% of their mean size (0.17 eV without RPBE)", "signs": "agree"}, "rates": {"about": "By transition-state theory, at kT/h over the highest in free energy of the top and the two sides, with no tunnelling, diffusion or count of equivalent paths. Where two fragments meet, a constant is per site, and is to be multiplied by both coverages. The adsorbate's atoms vibrate harmonically on a rigid slab, with imaginary modes and those under 50 cm⁻¹ raised to that, which understates the entropy of what is loosely bound.", "°C": [200, 300, 400], "forward": {"rev-vdW-DF2_zero_point_change_to_the_top_eV": -0.07, "rev-vdW-DF2_prefactor_over_the_top_at_300_°C_per_s": "5.6e+12", "log10_rate_constant_per_s": {"rev-vdW-DF2": [6.5, 7.6, 8.4], "r²SCAN+rVV10": [6.2, 7.4, 8.2], "optB88-vdW": [6.2, 7.4, 8.2], "RPBE": [1.2, 3.2, 4.7], "range": [5.3, 4.4, 3.7], "range_without_RPBE": [0.3, 0.2, 0.2]}}, "backward": {"rev-vdW-DF2_zero_point_change_to_the_top_eV": 0.01, "rev-vdW-DF2_prefactor_over_the_top_at_300_°C_per_s": "4.9e+12", "log10_rate_constant_per_s": {"rev-vdW-DF2": [-7.8, -4.2, -1.7], "r²SCAN+rVV10": [-9.3, -5.4, -2.7], "optB88-vdW": [-7.5, -4.0, -1.5], "RPBE": [-12.5, -8.1, -5.0], "range": [5.0, 4.1, 3.5], "range_without_RPBE": [1.8, 1.4, 1.2]}}}, "in_rev-vdW-DF2": {"apart": {"CH3C(O)CHC(CH2)O*": "C to 2 Mo (×3); C to 1 Mo; O to 2 Mo (×2)", "CH3CCHC(CH2)O*": "C to 2 Mo (×3); O to 2 Mo; C to 3 Mo; C to 1 Mo", "O*": "O to 3 Mo"}, "along_the_path": {"before": {"eV_against_the_top_on_the_structures_mesh": -0.25, "parting_C8–O13_Å": 1.42, "bonded": "C to 1 Mo (×3); O to 3 Mo (×2); C to 2 Mo"}, "top": {"eV_against_the_top_on_the_structures_mesh": 0.0, "parting_C8–O13_Å": 1.8, "bonded": "C to 1 Mo (×4); O to 3 Mo (×2); C to 3 Mo; H to 1 Mo"}, "after": {"eV_against_the_top_on_the_structures_mesh": -1.38, "parting_C8–O13_Å": 3.12, "bonded": "C to 1 Mo (×3); C to 2 Mo; O to 3 Mo; C to 3 Mo; H to 1 Mo; O to 2 Mo"}}, "at_the_top": {"bonds_to_the_slab_Å": {"C1–Mo(s)": [2.27], "C4–Mo(s)": [2.62], "O5–Mo(s)": [2.18, 2.23, 2.23], "C6–Mo(s)": [2.26], "C8–Mo(s)": [2.27, 2.56, 2.57], "C9–Mo(s)": [2.64], "H10–Mo(s)": [2.13], "O13–Mo(s)": [2.03, 2.08, 2.3]}, "own_bonds_Å": {"C1–C4": 1.44, "C4–O5": 1.39, "C4–C6": 1.45, "C6–C8": 1.44, "C8–C9": 1.51}, "bader_charge_e": -2.27, "bader_charges_e": {"C1": -0.23, "C4": 0.36, "O5": -1.16, "C6": -0.16, "C8": -0.2, "C9": -0.02, "O13": -1.0}, "work_function_eV": {"clean": 4.45, "with_it": 3.96}, "d_band_centre_of_the_bonded_atoms_when_clean_eV": -0.19, "largest_move_of_a_slab_atom_Å": 0.17, "wavenumbers_cm-1": "407i 132 182 211 235 242 245 253 284 333 362 427 432 461 508 551 598 616 719 802 842 914 958 986 1032 1148 1191 1226 1316 1354 1360 1394 1493 2588 2936 2991 2994 3002 3073", "structure_Å": "C1 0.00 0.00 1.47; H2 0.65 0.52 2.18; H3 -1.07 0.06 1.70; C4 0.47 -1.30 1.08; O5 -0.50 -2.23 0.71; C6 1.80 -1.77 1.41; H7 2.23 -1.32 2.32; C8 2.50 -2.90 0.85; C9 3.57 -3.49 1.74; H10 4.43 -4.03 1.23; H11 3.14 -4.29 2.37; H12 4.01 -2.71 2.39; O13 1.41 -4.33 0.72; Mo(s) 0.56 0.70 -0.62; Mo(s) -0.38 -1.74 -1.46; Mo(s) -0.50 -4.35 0.01; Mo(s) -2.56 -2.46 0.03; Mo(s) 2.58 -1.19 -0.63; Mo(s) 1.67 -3.63 -1.45; Mo(s) 4.56 -3.08 -0.67; Mo(s) 1.67 -6.25 -0.01"}}, "run_times": ["a search for a fragment's poses with the learned potential PET-MAD (79 atoms): 602 s on 16 vCPUs (AMD EPYC).", "a search for a step's saddles with the learned potential PET-MAD (79 atoms): 301 s on 16 vCPUs (AMD EPYC).", "rev-vdW-DF2 search for a saddle and its ends in our DFT code, with the learned potential PET-MAD choosing the steps, 2 runs (79 atoms): 648 to 716 s each on 16 vCPUs (AMD EPYC).", "rev-vdW-DF2 relaxation of a slab in our DFT code (66 atoms): 29 s on 16 vCPUs (AMD EPYC).", "rev-vdW-DF2 single point on a slab in our DFT code, with a search for lower electronic states, 3 runs (66 to 79 atoms): 16 to 375 s each on 16 vCPUs (AMD EPYC).", "r²SCAN+rVV10 single point on a slab in our DFT code, with a search for lower electronic states, 2 runs (66 to 79 atoms): 117 to 635 s each on 16 vCPUs (AMD EPYC, Intel Xeon).", "optB88-vdW single point on a slab in our DFT code, with a search for lower electronic states, 2 runs (66 to 79 atoms): 36 to 64 s each on 16 vCPUs (AMD EPYC).", "RPBE single point on a slab in our DFT code, with a search for lower electronic states, 2 runs (66 to 79 atoms): 34 to 53 s each on 16 vCPUs (AMD EPYC).", "searches for saddles and their ends with a learned potential, and not DFT (79 atoms): 23 s on one shared H100.", "rev-vdW-DF2 force constants of an adsorbate by finite differences in our DFT code, 3 runs (79 atoms): 540 to 2,079 s each on 16 vCPUs (Intel Xeon)."]}